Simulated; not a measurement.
{"formula": "Ba5In2O2", "space_group": "C2/m", "property": "electron–phonon coupling and superconductivity", "method": {"name": "An attempt at harmonic phonons and their coupling to the electrons by linear response in r²SCAN, without spin–orbit coupling", "program": "dft", "known_error": "In our tests, several metals that have been made had an imaginary phonon in PBEsol, and of the 48 that didn't, three had one in r²SCAN."}, "notes": ["The second relaxation and the linear response have no dispersion forces."], "structure": {"cell": {"a": 14.38, "b": 5.868, "c": 7.329, "beta": 97.22}, "sites": [["Ba", "2a", 0, 0, 0], ["Ba", "4i", 0.1567, 0, 0.566], ["Ba", "4i", 0.3302, 0, 0.0689], ["In", "4i", 0.4377, 0, 0.6396], ["O", "4i", 0.1682, 0, 0.9028]], "relaxed_in": "r²SCAN+rVV10", "starting_structure": "a calculated one from the Alexandria database"}, "values": {"electron_phonon_coupling_lambda": null, "superconducting_temperature_K": null}, "ground_state": {"method": "r²SCAN+rVV10", "program": "dft", "energy_above_hull_meV_per_atom": 61, "magnetic_order": "none"}, "notes_on_the_results": {"notes": ["No value is given. In r²SCAN it has an imaginary harmonic phonon, of 10.2i meV at Γ. The crystal may distort, or be held by its atoms' own motion, or the functional may be wrong. In that phonon, O has 95% of the atoms' mean square displacement. That displacement is 100% along b. Of the mean square motion between O and its nearest neighbours (Ba), nearly all is across the bonds. For the linear response, the crystal was first relaxed again in r²SCAN, where its volume is 2.5% larger."]}, "run_times": {"this_property": ["r²SCAN single point (9 atoms, 36 k-points): 11 s on 4 vCPUs (Intel Xeon).", "r²SCAN single point (9 atoms, 320 k-points): 12 s on 16 vCPUs (Intel Xeon).", "r²SCAN relaxation (9 atoms, 162 k-points, 6 steps): 10 s on 16 vCPUs (AMD EPYC).", "r²SCAN DFPT electron–phonon coupling with its ground state, Boltzmann resistivity and Eliashberg equations, stopped early after an imaginary phonon (9 atoms, 162 k-points, 6-point q-mesh): 6.5 min on 60 vCPUs (Intel Xeon).", "Together these used 6.7 vCPU-hours."]}}